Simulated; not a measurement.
{"formula": "MgTi14O25", "space_group": "C2/c", "property": "surface energy and band edges", "of": {"face": "(2 0 -1)", "terminations": ["TiO, with O at 0.13 Å and TiO at 0.35 Å beneath it as cut", "TiO, with O at 0.13 Å and TiO at 0.35 Å beneath it as cut"]}, "method": {"name": "r²SCAN+U (U = 1.4 eV on Ti) on a slab", "program": "dft"}, "notes": ["The cut breaks 15.9 Ti–O (1.95 to 2.26 Å) bonds per nm², for the two new faces together.", "The slab's two sides end in the same planes, but their atoms may lie differently, so its energy and stress are their means, and any pair of numbers has one for each.", "In the slab, the orbitals that have a U started from the crystal's own filling. The free atoms were slightly shaken. The outer ions' other fillings weren't searched, and one may lie lower.", "The slab is bare and stoichiometric. A learned potential (PET-OMat) chose its cut and starting positions, from which r²SCAN+U relaxed it.", "The remaining notes are on the crystal's structure and ground state.", "r²SCAN+U can choose the wrong magnetic order, or give one to a crystal that really has none.", "A U can give moments to a compound with one d electron that really has none, as it does the metal SrVO₃, and VO₂, whose ions really pair."], "caution": "Some of these results are doubtful; see the notes after them.", "values": {"mean_surface_energy_J_per_m2": null, "ionisation_energy_eV": null, "electron_affinity_eV": null}, "structure": {"cell": {"a": 19.001, "b": 9.856, "c": 12.589, "beta": 127.11}, "sites": [["Mg", "4e", 0, 0.1901, 0.25], ["Ti", "8f", 0.0238, 0.3626, 0.0614], ["Ti", "8f", 0.0765, 0.1348, 0.9388], ["Ti", "8f", 0.0972, 0.3061, 0.7444], ["Ti", "8f", 0.1252, 0.1358, 0.5624], ["Ti", "8f", 0.1712, 0.3649, 0.4317], ["Ti", "8f", 0.2, 0.1946, 0.2544], ["Ti", "8f", 0.2252, 0.3638, 0.0644], ["O", "4e", 0, 0.7804, 0.25], ["O", "8f", 0.0283, 0.1767, 0.5708], ["O", "8f", 0.0469, 0.4485, 0.6219], ["O", "8f", 0.0578, 0.0443, 0.39], ["O", "8f", 0.0767, 0.3068, 0.4403], ["O", "8f", 0.1028, 0.2706, 0.2586], ["O", "8f", 0.1255, 0.3032, 0.0701], ["O", "8f", 0.1485, 0.0449, 0.1173], ["O", "8f", 0.1507, 0.4586, 0.8828], ["O", "8f", 0.1702, 0.192, 0.9323], ["O", "8f", 0.1989, 0.2256, 0.7458], ["O", "8f", 0.2277, 0.1858, 0.5682], ["O", "8f", 0.2457, 0.4495, 0.6136]], "relaxed_in": "r²SCAN+U (U = 1.4 eV on Ti)", "starting_structure": "a calculated one from the Materials Project", "slab": {"atoms": 160, "thickness_A": 18.7, "surface_cell": {"a": 9.86, "b": 11.35, "gamma": 115.7}}}, "ground_state": {"method": "r²SCAN+U", "program": "dft", "energy_above_hull_meV_per_atom": 3, "magnetic_order": "antiferromagnetic", "kind_of_order_is_decided_in_this_method": false}, "notes_on_the_results": {"notes": ["The slab, or the cell that it's set against, may not have kept the crystal's state of spins and orbitals. So its figures are unreliable, and none is given as a value.", "The remaining notes are on the crystal's structure and ground state.", "The magnetic order is undecided, since the lowest states are too close to rank with confidence."], "on_the_method": {"known_error": "None applies, since it gives no value."}}, "run_times": {"this_property": ["The learned potential PET-OMat, first guess at the structure, which DFT may not use (80 atoms): 12 s on 4 vCPUs (Intel Xeon).", "The learned potential PET-OMat, screening and relaxations of candidate slabs, 6 runs: from 7 s (at most 96 atoms) to 12 min (at most 200 atoms, 8 faces) on 16 vCPUs (Intel Xeon), summing to 18 min.", "r²SCAN+U single point, 2 runs (240 atoms, 9 k-points, spin-polarised, cell with vacuum): 6.3 to 34 min each on 32 vCPUs (AMD EPYC).", "r²SCAN+U single point, 4 runs (spin-polarised): from 2.3 min (80 atoms, 36 k-points) to 9.4 min (160 atoms, 9 k-points, cell with vacuum) on 16 vCPUs, summing to 18 min.", "r²SCAN+U relaxation in a fixed cell, 2 runs (9 k-points, spin-polarised, cell with vacuum): 23 min (160 atoms, 16 steps) and 40 min (240 atoms, 8 steps) on 32 vCPUs.", "r²SCAN+U relaxation in a fixed cell, 3 runs (spin-polarised): from 7.7 min (80 atoms, 36 k-points, 8 steps) to 38 min (160 atoms, 6 k-points, cell with vacuum, 18 steps) on 16 vCPUs (AMD EPYC), summing to 55 min.", "r²SCAN+U single point with band energies (240 atoms, 9 k-points, bands at 14 k-points, spin-polarised, cell with vacuum): 20 min on 32 vCPUs (Intel Xeon).", "r²SCAN+U single point with band energies, 2 runs (80 atoms, bands at 1 k-point, spin-polarised): 38 s (2×2×2 k-mesh) and 76 s (3×3×3 k-mesh) on 16 vCPUs (AMD EPYC).", "r²SCAN+U relaxation in a fixed cell, with its SCF unconverged, 2 runs (160 atoms, 6 k-points, spin-polarised, cell with vacuum): 68 min to 2.5 h each on 32 vCPUs (Intel Xeon).", "r²SCAN+U relaxation in a fixed cell, out of memory (160 atoms, 6 k-points, spin-polarised, cell with vacuum): 24 s on 32 vCPUs (Intel Xeon).", "HSE06 single point with band energies (80 atoms, 9 k-points, bands at 3 k-points, spin-polarised): 4.8 min on 32 vCPUs (AMD EPYC).", "Together these used 210 vCPU-hours.", "These runs were for 3 cuts of its faces together."]}}